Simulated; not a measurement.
{"formula": "C10H8CaCuO11", "space_group": "C2/c", "property": "magnetic ground state among collinear orders", "method": {"name": "r²SCAN+rVV10", "program": "dft", "known_error": "On insulators without a U in our tests, it told rightly whether a magnet has a net moment or is an antiferromagnet in 124 of 135, missed measured ordered moments by 0.4 μB on average, and gave an order to 9 of 22 that really have none. Its competing phases and elements may have used any of our builds. Put on one zero, their energies agreed within 0.13 meV per atom in nine of ten, but about one magnetic run in fifty ended in another state."}, "notes": ["The moments are spins alone, and a site's is that within a sphere whose radius is about 0.4 of its atom's shortest bond.", "A label such as O2 counts that element's sites, in the structure's order.", "r²SCAN binds monovalent Cu in oxides too weakly against divalent Cu and the metal, by about 0.1 eV for each Cu atom in our test against measurement. So it makes Cu₂O unstable against CuO and Cu, though the real one is stable.", "Without a U, the gap in r²SCAN+rVV10 of a compound with moments on an open d shell can be several times too narrow."], "caution": "Some of these results are doubtful; see the notes after them.", "values": {"magnetic_order": "ferromagnetic", "kind_of_order_is_decided_in_this_method": false, "net_moment_μB_per_formula_unit": 1.0, "magnetisation_T": 0.036, "site_moments_μB": {"Cu": 0.72, "O2": 0.05}, "list_of_orders": [{"order": "spins opposed in half of the Cu–Cu pairs at 5.40 Å and none at 6.54 Å", "energy_meV_per_magnetic_atom": -0.2}, {"order": "spins opposed in none of the Cu–Cu pairs at 5.40 Å and all at 6.54 Å", "energy_meV_per_magnetic_atom": -0.1}, {"order": "spins opposed in all of the Cu–Cu pairs at 5.40 Å and all at 6.54 Å", "energy_meV_per_magnetic_atom": -0.1}, {"order": "spins opposed in none of the Cu–Cu pairs at 5.40 Å and half at 6.54 Å", "energy_meV_per_magnetic_atom": 0.0}, {"order": "parallel spins", "energy_meV_per_magnetic_atom": 0}]}, "structure": {"cell": {"a": 13.542, "b": 14.019, "c": 8.889, "beta": 129.51}, "sites": [["Ca", "4e", 0, 0.1038, 0.25], ["Cu", "4e", 0, 0.3903, 0.25], ["H", "8f", -0.0098, 0.4117, 0.6523], ["H", "8f", 0.1004, 0.1348, 0.9723], ["H", "8f", 0.2142, 0.4471, 0.5589], ["H", "8f", 0.2171, 0.3377, 0.5701], ["C", "8f", 0.1393, 0.2885, 0.1828], ["C", "8f", 0.1551, 0.0888, 0.7398], ["C", "8f", 0.1664, 0.1851, 0.9853], ["C", "8f", 0.203, 0.2667, 0.0984], ["C", "8f", 0.2117, 0.1687, 0.8846], ["O", "4e", 0, 0.5485, 0.25], ["O", "8f", 0.0896, 0.3706, 0.1448], ["O", "8f", 0.1325, 0.2254, 0.2768], ["O", "8f", 0.1375, 0.0097, 0.7877], ["O", "8f", 0.124, 0.1083, 0.5776], ["O", "8f", 0.1582, 0.3919, 0.5214]], "relaxed_in": "r²SCAN+rVV10", "starting_structure": "a measured one from the Crystallography Open Database"}, "ground_state": {"method": "r²SCAN+rVV10", "program": "dft", "energy_above_hull_meV_per_atom": 133}, "notes_on_the_results": {"notes": ["By their coarse meshes of k-points, the list's energies can be several meV off.", "The lowest orders that were compared lie within 1 meV per magnetic atom of each other, so in this method the crystal would order only below about 10 K, if at all, unless other pairs of spins couple more strongly.", "The crystal's relaxation moved far from the starting structure.", "Its cell's b ends 6% longer than in the measured structure from which it began, which is beyond the usual error.", "The magnetic order is undecided, since the lowest states are too close to rank with confidence. One of them has opposed spins and no net moment, and the values are for another.", "No state is clearly lower than this one, of those found from 15 collinear starts. The list's distances and energies, per Cu, are from rougher runs with fewer k-points, on the structure relaxed from parallel spins. With the two compared states relaxed and with the full k-points, the lowest of them lies 0.1 meV per Cu below this state, which is too little to count. The gap depends on the order: in r²SCAN+rVV10 and on the same k-points, another state, with opposed spins and no net moment, has a gap that is 0.07 eV wider. The list leaves out further states, from 0.0 up."]}}